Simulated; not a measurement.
{"formula": "Ba3Y2F12", "space_group": "P4/mbm", "property": "dielectric response", "method": {"name": "r²SCAN perturbation theory, at 0 K", "program": "dft", "known_error": "In our tests against measurements, in r²SCAN, electronic permittivities of main-group and closed-shell compounds were typically 4% too high (65 crystals), and static ones under 20 were 4% off (85, mostly measured at room temperature)."}, "notes": ["The indices and the reflectance, at normal incidence, hold well below the gap and above the vibrations, and the polarisability is by Clausius and Mossotti's relation. A single permittivity is a mean over directions, and the single index and the reflectance follow from the mean electronic permittivity. The principal indices are listed lowest first, and the birefringence is their spread.", "Tensors have x along a and y in the plane of a and b, and a Born tensor is that of the atom at its site's listed position, with a row for each direction of the field. An element's sites are numbered in the structure's order.", "The listed frequencies are harmonic, at Γ and transverse, with each degenerate set given once. Stability away from Γ wasn't calculated.", "The remaining notes are on the crystal's structure and ground state.", "The gap of a halide in r²SCAN is typically 25 to 35% too narrow, by our tests."], "values": {"static_permittivity": 13.3, "electronic_permittivity": 2.4, "ionic_permittivity": 10.9, "refractive_index": 1.55, "principal_refractive_indices": [1.549, 1.549, 1.551], "birefringence": 0.002, "reflectance_below_the_gap": 0.047, "electronic_polarisability_Å3_per_formula_unit": 20.3, "static_permittivity_tensor": [[14.8, 0, 0], [0, 14.8, 0], [0, 0, 10.5]], "electronic_permittivity_tensor": [[2.4, 0, 0], [0, 2.4, 0], [0, 0, 2.41]], "born_charges_e": [{"site": "Ba1", "mean": 2.63, "tensor": [[2.83, 0.02, 0], [-0.02, 2.83, 0], [0, 0, 2.24]]}, {"site": "Ba2", "mean": 2.68, "tensor": [[2.54, 0.04, 0], [0.04, 2.54, 0], [0, 0, 2.95]]}, {"site": "Y", "mean": 3.52, "tensor": [[3.56, 0.04, 0], [0.04, 3.56, 0], [0, 0, 3.44]]}, {"site": "F1", "mean": -1.24, "tensor": [[-1.28, 0.22, 0], [0.22, -1.28, 0], [0, 0, -1.17]]}, {"site": "F2", "mean": -1.25, "tensor": [[-1.26, -0.29, 0], [-0.29, -1.26, 0], [0, 0, -1.24]]}, {"site": "F3", "mean": -1.26, "tensor": [[-1.2, -0.12, 0.1], [-0.11, -1.29, 0.07], [0.1, 0.1, -1.28]]}], "infrared_active_frequencies_cm-1": [53, 77, 81, 86, 91, 111, 139, 156, 160, 186, 205, 220, 234, 262, 270, 273, 284, 312, 379, 379, 414, 456], "permittivity_that_each_adds": [0.88, 1.62, 0.13, 0.33, 2.76, 1.87, 0.11, 0.01, 0.04, 1.53, 0.19, 0.45, 0.0, 0.08, 0.09, 0.07, 0.17, 0.02, 0.29, 0.22, 0.08, 0.0], "other_optical_frequencies_cm-1": [52, 71, 76, 77, 79, 83, 83, 87, 103, 104, 105, 112, 134, 136, 141, 147, 152, 157, 167, 172, 178, 191, 198, 208, 211, 215, 220, 231, 242, 250, 256, 262, 264, 280, 281, 291, 317, 318, 321, 328, 337, 342, 348, 362, 369, 373, 382, 386, 443, 453, 457], "highest_polar_longitudinal_frequency_cm-1": 470}, "structure": {"cell": {"a": 9.624, "c": 5.755}, "sites": [["Ba", "2a", 0, 0, 0], ["Ba", "4h", 0.1785, 0.6785, 0.5], ["Y", "4g", 0.3661, 0.8661, 0], ["F", "4f", 0, 0.5, 0.2332], ["F", "4g", 0.198, 0.698, 0], ["F", "16l", 0.0608, 0.2189, 0.2622]], "relaxed_in": "r²SCAN", "starting_structure": "a calculated one from the Materials Project"}, "ground_state": {"method": "r²SCAN", "program": "dft", "energy_above_hull_meV_per_atom": 30, "magnetic_order": "none"}, "notes_on_the_results": {"notes": ["Of the 10.9 that the ions add to the mean permittivity, 2.76 comes from the vibration at 91 cm⁻¹ (kinetic energy 67% Ba and 24% F), 1.87 from that at 111 cm⁻¹ (51% Ba, 35% F and 14% Y) and 1.62 from that at 77 cm⁻¹ (59% F and 37% Ba). The lowest vibration that adds 0.1 or more is at 53 cm⁻¹ (43% Ba, 34% Y and 23% F), and adds 0.88. The polar vibrations' mean frequency, weighted by what each adds and taken over inverse squares, is 95 cm⁻¹.", "The lowest optical vibration's kinetic energy is 56% Ba and 41% F, and the highest one's 89% F and 10% Y.", "The structure's symmetry forbids piezoelectricity."]}, "run_times": {"this_property": ["r²SCAN DFPT Γ-point phonons, permittivity and Born charges with their ground state (34 atoms, 16 k-points, further k-points of its own for the field's response): 6.4 min on 4 vCPUs (Intel Xeon Platinum 8488C)."]}}